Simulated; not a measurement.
{"formula": "Sr2SnO4", "space_group": "Cmce", "property": "core-level binding energy in X-ray photoemission", "of": {"line": "Sn 3d5/2"}, "method": {"name": "HSE06 without the valence electrons' spin–orbit coupling, with a core electron taken out of one atom in a supercell of 56 atoms, and the valence electrons relaxed (ΔSCF)", "program": "dft", "known_error": "In our tests without moments, this calculation in HSE06 put 15 measured lines of elements past Ti too low by 0.4 to 2.8 eV, so only differences between one element's crystals should be set against measurements."}, "notes": ["The hole leaves the supercell charged. The DFT code adds 0.59 eV for its periodic images, with the electrons' permittivity of 3.6 to 3.7 that it gives in r²SCAN.", "Counted from the valence band's top, an energy tells as much of that top as of the atom's charge, and a spectrum that is counted from the Fermi level would lie higher.", "The energies are the calculation's own, with no measured line to set their scale. In the supercell, the DFT code's search for a lower state of the electrons was off. Satellites, vibrations and surfaces are left out.", "The remaining notes are on the crystal's structure and ground state.", "The gap in r²SCAN is typically 20 to 30% too narrow, by our tests."], "values": {"binding_energy_from_the_valence_band_top_eV": 480.63, "counted_from": "the valence band's top"}, "structure": {"cell": {"a": 5.719, "b": 12.534, "c": 5.806}, "sites": [["Sr", "8f", 0, 0.1469, 0.4873], ["Sn", "4a", 0, 0, 0], ["O", "8e", 0.25, 0.4834, 0.25], ["O", "8f", 0, 0.1628, 0.0466]], "relaxed_in": "r²SCAN", "starting_structure": "a calculated one from the Materials Project"}, "ground_state": {"method": "r²SCAN", "program": "dft", "energy_above_hull_meV_per_atom": 0, "magnetic_order": "none"}, "notes_on_the_results": {"notes": ["The same calculation in plain r²SCAN gives 483.83 eV. Part of that difference is the core's own, and alike in all of the element's crystals."]}, "run_times": {"this_property": ["HSE06 single point (14 atoms, 36 k-points): 17 s on 16 vCPUs (Intel Xeon).", "r²SCAN DFPT permittivity and Born charges with their ground state (14 atoms, 48 k-points, further k-points of its own for the field's response): 11 s on 16 vCPUs (AMD EPYC).", "pydefect, image-charge correction: 2 s on 4 vCPUs (AMD EPYC).", "HSE06 ΔSCF core-level binding energy from a ground state and a spin-polarised core-hole run (56 atoms, 9 k-points): 13 min on 32 vCPUs (AMD EPYC).", "r²SCAN single point (14 atoms, 36 k-points): 5 s on 4 vCPUs (AMD EPYC).", "r²SCAN ΔSCF core-level binding energy from a ground state and a spin-polarised core-hole run (56 atoms, 9 k-points): 41 s on 16 vCPUs (AMD EPYC).", "Together these used 7.3 vCPU-hours."]}}